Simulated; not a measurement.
{"formula": "AlVTe2O8", "space_group": "P2_1/c", "property": "relaxed structure and ground state", "method": {"name": "revPBE+D3", "program": "dft", "in_general": "The crystal is relaxed with density functional theory in a plane-wave PAW code, using revPBE+D3, with spin. That is revPBE, a GGA functional, with the D3(BJ) correction for dispersion forces. DFT starts from a learned potential's guess (PET-MAD or PET-OMat) where that lies near the starting structure, and from the starting structure too where the guess goes far. A few collinear magnetic orders are tried wherever a moment survives, and the relaxation keeps the starting symmetry unless such an order lowers it. All this is at 0 K, for perfectly ordered crystals, without zero-point energy, spin–orbit coupling or a Hubbard U."}, "values": {"volume_Å3_per_atom": 12.86, "density_g_per_cm3": 4.96, "formation_energy_eV_per_atom": -1.736, "band_gap_eV": 2.59, "least_direct_gap_eV": 2.62, "magnetic_order": "none"}, "structure": {"cell": {"a": 7.89, "b": 4.828, "c": 17.639, "beta": 113.27}, "sites": [["Al", "4e", 0.0109, 0.2435, 0.1758], ["V", "4e", 0.2782, 0.2267, 0.4287], ["Te", "4e", 0.2049, 0.6707, 0.0677], ["Te", "4e", 0.3356, 0.7418, 0.7801], ["O", "4e", 0.0335, 0.0882, 0.5786], ["O", "4e", 0.0981, 0.0495, 0.9025], ["O", "4e", 0.0993, 0.5608, 0.2509], ["O", "4e", 0.2229, 0.5697, 0.8627], ["O", "4e", 0.2347, 0.07, 0.2127], ["O", "4e", 0.3384, 0.1088, 0.5337], ["O", "4e", 0.3781, 0.6017, 0.18], ["O", "4e", 0.4511, 0.1184, 0.9181]], "relaxed_in": "revPBE+D3", "starting_structure": "a measured one from the Crystallography Open Database", "before_relaxation": {"space_group": "P2_1/c", "cell": {"a": 7.935, "b": 4.841, "c": 17.697, "beta": 112.86}, "sites": [["Al", "4e", 0.0121, 0.2488, 0.1756], ["V", "4e", 0.2713, 0.2241, 0.4285], ["Te", "4e", 0.2065, 0.6642, 0.0697], ["Te", "4e", 0.3295, 0.7344, 0.7791], ["O", "4e", 0.0339, 0.0806, 0.5798], ["O", "4e", 0.0967, 0.0465, 0.9007], ["O", "4e", 0.0995, 0.5707, 0.2507], ["O", "4e", 0.2224, 0.5689, 0.8616], ["O", "4e", 0.2324, 0.0759, 0.2144], ["O", "4e", 0.3317, 0.1088, 0.534], ["O", "4e", 0.3723, 0.6117, 0.1797], ["O", "4e", 0.4444, 0.1263, 0.9202]]}}, "measured": ["Measured at 298 K: a = 7.935 Å, b = 4.841 Å, c = 17.697 Å and β = 112.86° (Bae et al., Inorganic Chemistry, 2016; COD 4344686). The relaxed volume is 1.5% smaller. In the measured cell, the relaxed fractional coordinates put every atom within 0.09 Å of its measured place."], "notes_on_the_results": {"notes": ["Relaxed AlVTe₂O₈: space group P2_1/c, 48 atoms in the primitive cell, 12.86 Å³ per atom, 4.96 g/cm³", "Neighbours: Al has 6 O at 1.83 to 2.02 Å [AlO₆ octahedron, uneven bonds, angles 81 to 100°]. V has 4 O at 1.63 to 1.81 Å [VO₄ tetrahedron, uneven bonds]. Te1 has 3 O (1 at 1.91, 1 at 1.94 and 1 at 1.95 Å) [TeO₃ trigonal pyramid]. Te2 has 4 O at 1.89 to 2.15 Å. O1 and O5 have 1 Te at 1.89 to 1.91 Å and 1 Al at 1.83 to 1.97 Å (Te–O–Al 132 to 134°). O2 has 1 V at 1.70 Å and 1 Al at 1.93 Å (V–O–Al 139°). O3 has 2 Al at 1.96 and 2.02 Å and 1 Te at 1.97 Å. O4 has 1 V at 1.79 Å, 1 Al at 1.92 Å (V–O–Al 124°) and 1 Te at 2.15 Å. O6 has 1 V at 1.81 Å and 1 Te at 1.95 Å (V–O–Te 125°). O7 has 2 Te at 1.94 and 2.07 Å (122° apart). O8 has 1 V at 1.63 Å. The shortest Al–V distance is 3.27 Å and Al–Al 3.61 Å.", "The strongest bonds, judged by their lengths, form layers, and the shortest contact between those is Te–O at 2.66 Å.", "Formation energy: −1.736 eV per atom, from fcc Al (space group Fm-3m), bcc V (space group Im-3m), trigonal Te (space group P3_121) and O₂ molecules.", "Magnetism: no moments survive from a start with parallel spins.", "Band gap (revPBE+D3): 2.59 eV, indirect, from a point near k = (0, 0.29, 0) to the zone-boundary point k = (0.5, 0, 0). The least direct gap is 2.62 eV, at a point near k = (0.44, 0, −0.53). Here k is in the reciprocal axes of the conventional cell."]}, "run_times": {"this_calculation": ["The learned potential PET-OMat, first guess at the structure, which DFT may not use (48 atoms): 19 s on 4 vCPUs (AMD EPYC).", "revPBE+D3 single point (48 atoms, 16 k-points, spin-polarised): 12 s on 16 vCPUs (AMD EPYC).", "revPBE+D3 relaxation, 2 runs (48 atoms): 18 s (70 k-points, 2 steps) and 25 s (16 k-points, 11 steps) on 16 vCPUs (AMD EPYC).", "revPBE+D3 single point with band energies, 3 runs (48 atoms, 18 k-points): from 10 s (bands at 22 k-points) to 71 s (bands at 38 k-points) on 16 vCPUs, summing to 1.8 min.", "s-dftd3, D3 dispersion energies at several volumes (48 atoms): 1 s on 4 vCPUs (Intel Xeon).", "Together these used 44 vCPU-minutes."]}}